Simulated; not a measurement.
{"formula": "ScMgNiCu", "space_group": "F-43m", "property": "optical response and colour of a metal", "method": {"name": "r²SCAN", "program": "dft", "known_error": "In our tests on 21 metals, its reflectance near 633 nm missed the measured one by 4 percentage points in the median, but by 19 to 28 in copper, TiN and AuAl₂, and in an earlier test by 38 in VN."}, "notes": ["The spectrum is that of independent particles, without local fields or spin–orbit coupling. The free electrons' damping isn't calculated, but taken as 0.1 eV. The transitions between bands are smeared by 0.1 eV, and their lifetimes, which would smooth peaks and dips, are left out.", "A reflectance is a flat surface's at normal incidence, and the colour is that of its mirror reflection in daylight. They and ε are means over polarisations. The film is free-standing and has that mean ε, and the sunlight is AM1.5G. The sphere is far smaller than the wavelength, and a value for a range is a mean over photon energy.", "r²SCAN puts the filled d bands of Cu too high, so any transitions from them begin too low, in a true metal by some tenths of an eV.", "The lowest plasmon is taken as the first energy at which ε₁ rises through zero with an ε₂ under 2, or under 5 if that zero is sharp. The strongest peak of energy loss can lie far higher. Over 8 eV ε₁ often grazes zero, so the plasmon can be many eV wide, and another zero could have counted. Its energy hasn't been tested against measurement."], "values": {"unscreened_plasma_energy_of_free_electrons_eV": 6.01, "lowest_plasmon_eV": 13.27, "interband_onset_eV": null, "reflectance_percent": {"450 nm": 45, "550 nm": 46, "633 nm": 56, "650 nm": 57}, "permittivity_at_633_nm": {"ε1": -5.3, "ε2": 9.3}, "interband_ε2": {"0.5 eV": 119, "0.75 eV": 26, "1 eV": 12, "1.25 eV": 7.2, "1.5 eV": 7.1, "2 eV": 8.8, "3 eV": 8.6, "5 eV": 4.7}, "plasmonic_quality_−ε1/ε2_at_633_nm": 0.57, "colour_CIELAB": {"L*": 75, "a*": 5, "b*": 4, "C*": 6}, "sunlight_absorbed_by_an_opaque_piece_percent": 33, "daylight_through_a_10_nm_film_percent": 42, "absorption_of_a_small_sphere_in_water_um2_per_um3": {"400 to 700 nm": 27, "700 to 1350 nm": 5.8}, "mean_interband_ε2_from_800_to_2500_nm": 23}, "structure": {"cell": {"a": 6.258}, "sites": [["Sc", "4a", 0, 0, 0], ["Mg", "4b", 0.5, 0.5, 0.5], ["Ni", "4c", 0.25, 0.25, 0.25], ["Cu", "4d", 0.75, 0.75, 0.75]], "relaxed_in": "r²SCAN", "starting_structure": "a calculated one from the Alexandria database"}, "ground_state": {"method": "r²SCAN", "program": "dft", "energy_above_hull_meV_per_atom": 60, "magnetic_order": "none"}, "notes_on_the_results": {"notes": ["The mean ε₁ first rises through zero at 3.62 eV, but with an ε₂ of 8.1 that is too damped to count as a plasmon. The lowest zero that is sharp, or has little loss, is the plasmon at 13.27 eV.", "Up to 8 eV, the mean ε₂ of the transitions between bands has local peaks of 10 at 2.5 eV, 10 at 4.1 eV and 6.7 at 5.8 eV. It is already over 1 at 0.3 eV, the lowest energy that is looked at, so no onset is given. A clear window, in which it stays under 1 just above the plasmon, is looked for only where the plasmon lies under 5 eV.", "The absorption of a small sphere of it in water has no strong, clear peak between 0.5 and 5 eV, but rises to 110 μm² per μm³ by 5 eV. The sphere's plasmon needs ε₁ near −3.5 and a small ε₂."]}, "run_times": {"this_property": ["r²SCAN single point with independent-particle optics (4 atoms, 1,024 k-points, 61 bands, k·p interpolation between the k-points): 27 s on 4 vCPUs (AMD EPYC)."]}}